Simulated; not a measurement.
{"property": "binding energies and charge levels of a defect pair", "host": "zinc-blende InP", "formula": "InP", "space_group": "F-43m", "defect": "Mg on a site of In next to a vacancy of P", "symbol": "Mg_In–v_P", "method": "The defects' values and the gaps are calculated by DFT, and not measured. The main ones are the hybrid HSE06's, with r²SCAN's beside them where those were obtained. The program is the DFT code (and for some runs version 0.2.0), a plane-wave PAW code, at 420 eV, with one mean-value k-point in each supercell. In every functional the cell is held at r²SCAN's lattice, and the host's sites and the distances between them are r²SCAN's. At each charge r²SCAN relaxed many starts in the small cell (sites, bonds made or broken, spins and random moves), and the best of those in the main cell. HSE06 then relaxed the best few at the charges that might be stable, with further starts where a carrier might settle on one atom. In the main cell the lowest states' energies add r²SCAN's change from that k-point to a 2×2×2 mesh. Charged cells have Kumagai and Oba's correction (Phys. Rev. B 89, 195205), by our own code, with the static permittivity. Band edges are the perfect crystal's in the same functional, a hybrid's from a coarse mesh plus r²SCAN's change to a fine one, and they aren't shifted to the measured gap. As a check of the size, r²SCAN's lowest structures were relaxed again in the large cell. There is no spin–orbit coupling, dispersion term or vibrational energy. Each run's spin is collinear and fixed. Open shells with no net spin were tried only on dangling bonds in a covalent crystal, or where some moments had turned over by themselves. Holes on separate anions were mostly tried only with parallel spins, so their net spin is undecided.", "known_error": "Against 60 measured levels of pairs, most of them in Si and none a deep one in an oxide, this method's HSE06 missed by 0.09 eV on average and by at most 0.42, so close levels or spins may be in the wrong order, and 14 of the 60 came out metastable or at or beyond a band's edge. Against 18 measured binding energies HSE06 missed by 0.21 eV on average and by at most 0.74, nearly always binding too strongly. Other functionals' values weren't checked against measurements. Levels in wide-gap oxides and nitrides are probably less sure, since they move with the share of exact exchange. The large cell moved about 95% of r²SCAN's levels and bindings by 0.09 eV or less, though it tends to move a layered host's further. Searching 61 defects again, with three times the random moves, found a lower state in HSE06 for 5 of them, by 0.2 to 0.5 eV, and at 7 of 183 stable charges.", "definitions": "The two parts are nearest neighbours of their kinds of site, and an interstitial lies beside its partner or on an atom beside it. A binding energy is the separate parts' energy less the pair's, so it's positive where they attract. At a fixed charge the parts share it in the cheapest way that their counted states allow, which may leave a hole (h⁺) or an electron (e⁻) to the crystal. At a given Fermi level each has its own stable charge, and electrons come and go at that level. A neutral defect is the lowest of its neutral state and its charged ones with their carriers given to the crystal, at the band's edge or self-trapped. Each charge has the lowest sites, shape and spin that were found for it, so a level may join states on unlike sites. Levels are thermodynamic. Stable charges, structures and unlabelled values are HSE06's. A level at or just beyond an edge is of a localised state, and may lie inside the real gap, above all where HSE06's is too narrow. Another functional's values are for the same charges, from its own valence band, and may lie outside its own gap. They're left out where no such state was obtained in it, or its lowest isn't counted. A state isn't counted if a carrier has over 30% of its weight spread on the far half of the atoms, so shallow, hydrogen-like levels are missing, and such a donor or acceptor shows as charged across the gap. Nor is one in which the host breaks down at an extreme charge, by joining its anions with more holes than the parts bring or by further atoms leaving their sites, though most that have a milder charge's shape do count, as do most pairs with v_O at +2. Such states weren't searched in full. A state's energy is its cell's less the perfect cell's, with its electrons exchanged at the valence band's top and no reservoir for its atoms. Its nearest atoms are in Å from its middle. An atom's moment is the spin in its share of the cell, which can be a neighbour's dangling bond's. A small v is a vacancy.", "notes_with_values_in_HSE06_unless_they_name_another_method": [], "band_gap_eV": {"HSE06": 1.35, "r2SCAN": 1.03}, "binding_energies": {"at_fixed_charge": [{"reaction": "Mg_In(-1) + v_P(+3) → Mg_In–v_P(+2)", "binding_eV": {"HSE06": 1.02, "r2SCAN": 0.98, "r2SCAN_in_the_large_cell": 0.98}}, {"reaction": "Mg_In(-1) + v_P(+1) → Mg_In–v_P(0)", "binding_eV": {"HSE06": 0.59, "r2SCAN": 0.55, "r2SCAN_in_the_large_cell": 0.55}}], "by_fermi_level_in_HSE06": [{"fermi_level": "the valence band's top", "reaction": "Mg_In(-1) + v_P(+3) → Mg_In–v_P(+2)", "binding_eV": {"HSE06": 1.02}}, {"fermi_level": "mid-gap", "reaction": "Mg_In(-1) + v_P(+1) → Mg_In–v_P(0)", "binding_eV": {"HSE06": 0.59}}, {"fermi_level": "the conduction band's bottom", "reaction": "Mg_In(-1) + v_P(-1) → Mg_In–v_P(0) + 2 e⁻", "binding_eV": {"HSE06": 0.05}}], "between_neutral_defects_in_HSE06": {"binding_eV": {"HSE06": 1.8}, "with_their_carriers_in_the_crystal": ["Mg_In(-1)"]}}, "stable_charges_in_HSE06": [2, 0], "charge_transition_levels": [{"transition": "(+2/0)", "above_valence_band_eV": {"HSE06": 0.5, "r2SCAN": 0.17, "r2SCAN_in_the_large_cell": 0.17}, "below_conduction_band_in_HSE06_eV": 0.85}], "levels_of_metastable_charges_between": [{"transition": "(+2/+1)", "above_valence_band_eV": {"HSE06": 0.71, "r2SCAN": 0.36}, "below_conduction_band_in_HSE06_eV": 0.64}, {"transition": "(+1/0)", "above_valence_band_eV": {"HSE06": 0.29, "r2SCAN": -0.01}, "below_conduction_band_in_HSE06_eV": 1.06}], "levels_at_or_just_beyond_an_edge_in_HSE06": [{"transition": "(0/-1)", "above_valence_band_eV": {"HSE06": 1.42, "r2SCAN": 1.09, "r2SCAN_in_the_large_cell": 1.07}, "below_conduction_band_in_HSE06_eV": -0.07}], "parts_alone": {"Mg_In": {"stable_charges_in_HSE06": [-1], "charge_transition_levels": []}, "v_P": {"stable_charges_in_HSE06": [3, 1, -1], "charge_transition_levels": [{"transition": "(+3/+1)", "above_valence_band_eV": {"HSE06": 0.29, "r2SCAN": -0.04, "r2SCAN_in_the_large_cell": -0.04}, "below_conduction_band_in_HSE06_eV": 1.06}, {"transition": "(+1/-1)", "above_valence_band_eV": {"HSE06": 1.08, "r2SCAN": 0.77, "r2SCAN_in_the_large_cell": 0.77}, "below_conduction_band_in_HSE06_eV": 0.27}], "levels_of_metastable_charges_between": [{"transition": "(+3/+2)", "above_valence_band_eV": {"HSE06": 0.46, "r2SCAN": 0.11, "r2SCAN_in_the_large_cell": 0.12}, "below_conduction_band_in_HSE06_eV": 0.89}, {"transition": "(+2/+1)", "above_valence_band_eV": {"HSE06": 0.11, "r2SCAN": -0.2, "r2SCAN_in_the_large_cell": -0.2}, "below_conduction_band_in_HSE06_eV": 1.24}, {"transition": "(+1/0)", "above_valence_band_eV": {"HSE06": 1.22, "r2SCAN": 0.86, "r2SCAN_in_the_large_cell": 0.85}, "below_conduction_band_in_HSE06_eV": 0.13}, {"transition": "(0/-1)", "above_valence_band_eV": {"HSE06": 0.95, "r2SCAN": 0.69, "r2SCAN_in_the_large_cell": 0.68}, "below_conduction_band_in_HSE06_eV": 0.4}]}}, "states": [{"method": "HSE06, with r²SCAN's change to the finer mesh in its energy", "charge": 2, "stable_for_fermi_levels_eV": [0.0, 0.5], "net_spin_μB": 0, "structure": "One Mg lies 0.54 Å from a 4-fold site of In, with 3 P at 2.46 Å. A 4-fold site of P is empty, 3.10 Å from the Mg.", "energy_eV": {"HSE06": 4434.742}, "of_which_Kumagai_Oba_correction_eV": 0.213, "nearest_atoms": ["Mg 0.90 -0.90 0.90", "P 2.06 -2.06 -0.93", "P -0.93 -2.06 2.06", "P 2.06 0.93 2.06", "In 0.94 2.71 -2.71", "In -2.71 -0.94 -2.71", "In -2.71 2.71 0.94"]}, {"method": "HSE06, with r²SCAN's change to the finer mesh in its energy", "charge": 1, "stable_for_fermi_levels_eV": null, "net_spin_μB": 1, "structure": "One Mg lies 0.34 Å from a 4-fold site of In, with 3 P at 2.47 Å. A 4-fold site of P is empty, 2.90 Å from the Mg. Its largest moments, in μB, are 0.20 on In, 0.20 on In and 0.20 on In.", "energy_eV": {"HSE06": 4435.456}, "of_which_Kumagai_Oba_correction_eV": 0.018}, {"method": "HSE06, with r²SCAN's change to the finer mesh in its energy", "charge": 0, "stable_for_fermi_levels_eV": [0.5, 1.35], "net_spin_μB": 0, "structure": "One Mg lies on a 4-fold site of In, with 3 P at 2.47 to 2.48 Å. A 4-fold site of P is empty, 2.82 Å from the Mg. Of the host's other atoms, these have drawn together: In–In from 4.18 to 3.33 Å.", "energy_eV": {"HSE06": 4435.746}, "of_which_Kumagai_Oba_correction_eV": 0, "nearest_atoms": ["Mg -0.82 0.82 0.81", "In 1.99 0.36 -2.20", "In -0.36 -1.99 -2.20", "P -2.13 2.13 -0.82", "P -2.12 -0.82 2.14", "P 0.82 2.12 2.14", "In 2.52 -2.52 0.89"], "next_state_found": {"method": "HSE06, with r²SCAN's change to the finer mesh in its energy", "higher_by_eV": {"HSE06": 0.05}, "net_spin_μB": 0, "structure": "One Mg lies on a 4-fold site of In, with 3 P at 2.48 Å. A 4-fold site of P is empty, 2.83 Å from the Mg."}}, {"method": "HSE06, with r²SCAN's change to the finer mesh in its energy", "charge": -1, "stable_for_fermi_levels_eV": null, "net_spin_μB": 1, "structure": "One Mg lies on a 4-fold site of In, with 3 P at 2.49 to 2.50 Å. A 4-fold site of P is empty, 2.73 Å from the Mg. Of the host's other atoms, these have drawn together: In–In from 4.18 to 3.24 Å. Its largest moments, in μB, are 0.37 on In.", "energy_eV": {"HSE06": 4437.167}, "of_which_Kumagai_Oba_correction_eV": 0.149}, {"method": "HSE06, with r²SCAN's change to the finer mesh in its energy", "charge": -2, "stable_for_fermi_levels_eV": null, "net_spin_μB": 0, "structure": "One Mg lies on a 4-fold site of In, with 3 P at 2.52 to 2.61 Å and 1 In at 3.30 Å. A 4-fold site of P is empty, 2.38 Å from the Mg. Of the host's other atoms, these have drawn together: In–In from 4.18 to 3.07 Å.", "energy_eV": {"HSE06": 4438.706}, "of_which_Kumagai_Oba_correction_eV": 0.468}], "search": {"charges_tried": [-4, -3, -2, -1, 0, 1, 2, 3, 4], "r2SCAN_relaxations_in_the_small_cell": 352, "r2SCAN_relaxations_in_the_main_cell": 90, "HSE06_relaxations": 15}, "host_crystal": {"lattice": "relaxed in r²SCAN", "primitive_cell_Å": ["2.9536 -2.9536 0.0000", "-2.9536 0.0000 -2.9536", "2.9536 2.9536 0.0000"], "atoms_Å": ["In 0.0000 0.0000 0.0000", "P 1.4768 -1.4768 -1.4768"], "static_permittivity_in_r2SCAN_xx_yy_zz": [12.7, 12.7, 12.7], "supercells": {"small": {"atoms": 64, "nearest_image_Å": 11.8}, "main": {"atoms": 216, "nearest_image_Å": 17.7, "matrix": [[-3, -6, -3], [-3, 0, 3], [-3, 0, -3]], "k_point": [0.23, -0.23, -0.25]}, "large": {"atoms": 512, "nearest_image_Å": 23.6}}}, "run_times": ["search of many r²SCAN relaxations, four at a time, in the small cell, 14 runs (63 to 64 atoms): 757 to 2,867 s each on 16 vCPUs (AMD EPYC).", "r²SCAN relaxation, in the main cell, 92 runs: 4 to 16 s each on one H100.", "HSE06 band edges, in the primitive cell (2 atoms): 10 s on 32 vCPUs (AMD EPYC).", "r²SCAN band edges, in the primitive cell, 2 runs (2 atoms): 5 to 24 s each on 32 vCPUs (AMD EPYC).", "HSE06 relaxation, in the main cell, 16 runs: 12 to 38 s each on one H100.", "r²SCAN single point, in the main cell on 2×2×2 k-points, 22 runs: 9 to 16 s each on one H100.", "r²SCAN single point, in the main cell, 8 runs: 4 to 7 s each on one H100.", "r²SCAN relaxation, in the large cell, 5 runs: 12 to 36 s each on one H100."]}